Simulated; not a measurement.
{"material": "amorphous SiO₂/largely crystalline HfO₂ with an oxide layer of 75% Ac and 25% Ce", "family": "dipole layers between amorphous silica and largely crystalline hafnia", "design": {"dopant": "Ac", "codopant": "Ce", "share": 25}, "added_cations_1e14_per_cm2": {"Ac": 5.44, "Ce": 1.81}, "method": "Learned potentials made this structure. NEP89 quenched the two films, and PET-MAD relaxed them, and then, with every mass set to 25 u, melted the middle of the stack at 5000 K, held it at 3200 K for 4.5 ps, cooled it to 1400 K in 9 ps and then to 100 K, and relaxed it. r²SCAN at 500 eV (PAW, Γ point, dipole correction) then relaxed it for up to 12 steps, towards 0.12 eV/Å. Atoms tagged 0 stayed where the potentials put them, and those tagged 2 moved as one body. The undoped stacks' and crystalline oxides' values were calculated beforehand in the DFT code, with the same PAW files. A threshold shift is the vacuum step of a blank, which is the same stack with a layer of HfO₂, less this stack's.", "check_against_measurements": "This method missed its check: for six elements, differences between mean shifts were 0.32 V off, where 0.25 was allowed and predicting no change gives 0.44. That supports a large change's direction, and not its size. The other quantities are unchecked. No measured shift was compared for Ac. No measured shift was compared for Ce.", "limits": "There is no silicon channel, gate metal or fixed charge, and the layer was put at the interface by hand. The potentials have no explicit long-range electrostatics. PET-MAD's energies favour large dipoles more than r²SCAN's do, so it probably exaggerates differences between layers. The slab's free faces can set its gap. The melt's height is fixed by an assumed volume for each oxide, which the added thickness mostly repeats.", "note": "This is one small glass. Its step scatters from glass to glass by 0.6 to 1.2 V, depending on the layer, so only the mean of many is a prediction. A state's shares are as the DFT code divides it among the atoms, and another division would give other shares.", "zero_of_the_shifts": "The blank only adds HfO₂ to HfO₂, which should shift nothing, yet its vacuum step lies 0.26 ± 0.05 V from that of the stack with no layer, for an unknown cause. So the zero of these shifts is unsure by about that much, and those from the blank were mostly more negative than the measured ones.", "threshold_shift_of_all_cells_V": {"mean": -0.518, "standard_error": 0.067, "cells": 126, "mean_from_the_stack_with_no_layer": -0.249}, "r2SCAN": {"vacuum_step_hafnia_less_silica_eV": -1.603, "slab_gap_eV": 1.572, "highest_filled_state_shares": {"O": 0.95, "Si": 0.03, "Hf": 0.0, "Ac": 0.02, "Ce": 0.0}, "lowest_empty_state_shares": {"O": 0.05, "Si": 0.0, "Hf": 0.0, "Ac": 0.0, "Ce": 0.95}, "threshold_shift_V": 0.856, "largest_force_left_eV_per_angstrom": 0.388, "dopants": {"Ac": {"effective_coordination_number": 5.31, "oxygen_bond_angstrom": 2.518, "share_of_its_oxygens_on_Si": 0.52, "share_of_its_oxygens_on_Hf": 0.48}, "Ce": {"effective_coordination_number": 4.89, "oxygen_bond_angstrom": 2.225, "share_of_its_oxygens_on_Si": 0.5, "share_of_its_oxygens_on_Hf": 0.4}}, "Si_O_Si_bridges": 40, "oxygens_on_one_Si": 16, "O_O_bonds": 0}, "structure_from_the_learned_potentials": {"cell_angstrom": [10.5, 10.5, 30.0], "elements": "O Si Si O Si Si O O O O O O O O Si Si O Si O O Si O Si O O O O O O O O O Si Si Si Si O Si O O O O O O O O O Si Si Si O O Si O Si Si Si O O Si O Si O O O O O O O O Si O O O O Hf O Hf Hf O O Hf O O Hf O O O O O O O O O Hf O O O O Hf Hf O Hf Hf Hf O O Hf O Hf O O Hf Hf Hf O Hf O Hf Hf O Hf O O O O O O O O O O O O Hf O O Hf O O Hf Hf O O O Ac O O O Ac O O O Ce Ac Ac O Ac O O O Ac O Ce O", "tags": "001111010100100111101010100001111000001110011111100001000101111000001001212112212111211222221112121212211222212222211212111111122121111222211212111111111111111111111", "positions_angstrom": [[3.792, 8.636, 7.816], [7.759, 6.128, 6.083], [9.747, 1.25, 9.641], [5.796, 8.065, 14.529], [10.382, 8.863, 9.128], [3.851, 8.907, 11.074], [2.529, 9.743, 5.887], [4.047, 4.954, 9.957], [0.84, 8.974, 7.69], [9.685, 7.336, 9.17], [9.82, 1.981, 8.219], [0.315, 0.647, 6.199], [2.775, 7.756, 11.261], [5.934, 2.507, 5.793], [5.158, 8.145, 8.557], [7.014, 0.66, 12.034], [9.211, 8.12, 15.6], [3.181, 1.103, 9.27], [5.962, 3.957, 14.179], [5.305, 6.587, 8.175], [0.116, 7.461, 15.058], [7.894, 6.068, 7.694], [5.795, 3.337, 12.709], [7.062, 10.428, 5.747], [6.407, 3.172, 9.655], [6.581, 5.103, 5.635], [7.075, 1.338, 7.945], [5.059, 8.904, 5.51], [7.426, 7.683, 5.674], [5.098, 8.464, 10.131], [4.212, 9.366, 12.597], [6.466, 0.713, 10.49], [7.777, 3.625, 10.407], [0.003, 4.905, 6.222], [1.467, 10.311, 6.972], [2.9, 5.617, 6.016], [6.392, 8.9, 7.815], [5.436, 4.038, 6.1], [4.356, 3.539, 12.06], [3.293, 7.77, 14.609], [0.46, 1.156, 10.668], [0.161, 3.307, 6.069], [8.515, 2.015, 5.896], [7.114, 3.965, 11.893], [0.535, 8.806, 10.606], [0.056, 1.165, 14.023], [2.934, 2.464, 10.124], [9.331, 2.118, 13.53], [6.107, 1.635, 9.176], [7.073, 1.446, 6.326], [10.377, 5.223, 7.821], [4.625, 1.343, 8.524], [3.629, 8.592, 6.18], [8.638, 4.948, 9.93], [6.535, 8.962, 6.176], [9.963, 1.967, 6.599], [4.356, 5.309, 8.44], [1.084, 7.288, 16.386], [9.2, 5.596, 5.501], [3.256, 3.878, 10.902], [3.227, 10.331, 10.372], [4.388, 8.893, 14.211], [9.384, 10.173, 9.192], [1.372, 5.433, 5.548], [4.016, 4.548, 5.429], [2.956, 5.472, 7.642], [5.168, 4.098, 7.715], [2.117, 0.875, 8.045], [1.968, 4.579, 11.494], [3.246, 7.139, 5.608], [9.157, 5.873, 8.674], [7.032, 9.662, 12.579], [4.268, 7.529, 24.571], [0.787, 4.026, 20.856], [0.77, 10.343, 24.526], [6.093, 10.356, 20.487], [4.249, 9.239, 20.926], [0.77, 3.723, 23.036], [4.27, 8.975, 23.049], [7.566, 10.063, 15.617], [6.022, 5.138, 22.555], [2.508, 5.403, 20.417], [4.413, 2.748, 17.021], [2.393, 1.567, 18.87], [4.269, 3.722, 23.038], [2.487, 6.782, 18.734], [0.774, 1.214, 20.732], [6.022, 10.388, 22.565], [0.769, 5.089, 24.511], [7.767, 10.342, 24.526], [7.772, 5.09, 24.511], [2.52, 5.137, 22.555], [7.468, 1.845, 17.414], [4.426, 6.493, 20.397], [2.56, 0.188, 20.402], [7.767, 2.285, 24.567], [0.748, 6.564, 20.646], [7.767, 7.53, 24.57], [2.434, 4.148, 18.823], [6.018, 6.385, 24.141], [7.61, 8.633, 14.164], [4.267, 2.283, 24.569], [0.77, 8.977, 23.051], [0.77, 2.7, 19.253], [7.838, 2.73, 19.111], [2.52, 2.608, 22.754], [9.52, 7.862, 22.76], [7.769, 8.976, 23.05], [9.518, 10.389, 22.57], [6.02, 5.158, 20.488], [6.018, 7.862, 22.758], [2.519, 10.389, 22.567], [9.519, 6.384, 24.141], [9.518, 1.141, 24.15], [2.519, 6.384, 24.141], [7.807, 4.034, 20.951], [9.424, 5.495, 20.414], [0.769, 2.285, 24.566], [9.519, 0.008, 20.396], [6.019, 1.138, 24.148], [4.155, 3.994, 20.858], [0.801, 8.0, 19.162], [5.031, 7.106, 17.548], [7.854, 9.258, 20.925], [9.622, 1.492, 18.909], [7.557, 6.371, 19.913], [0.408, 3.043, 17.114], [9.518, 2.61, 22.756], [4.273, 10.341, 24.523], [9.713, 9.326, 18.67], [4.27, 5.088, 24.512], [6.025, 3.773, 19.027], [2.524, 9.284, 18.925], [0.731, 9.204, 20.843], [4.198, 8.054, 19.142], [9.52, 5.137, 22.554], [6.017, 2.609, 22.755], [7.768, 3.724, 23.037], [2.52, 7.863, 22.759], [7.595, 1.225, 20.38], [4.069, 2.819, 18.902], [2.519, 1.14, 24.149], [5.919, 9.21, 18.858], [0.769, 7.529, 24.57], [8.504, 1.155, 12.479], [9.493, 0.774, 16.49], [8.689, 2.318, 10.32], [4.531, 1.179, 20.103], [8.297, 5.366, 16.37], [3.361, 6.215, 16.27], [9.841, 6.609, 18.58], [4.334, 10.284, 14.99], [0.535, 8.27, 13.699], [8.198, 4.918, 14.124], [7.685, 7.747, 17.812], [0.84, 6.563, 11.82], [6.011, 1.699, 12.85], [5.849, 1.538, 15.603], [8.172, 6.821, 13.346], [9.446, 4.071, 18.979], [8.401, 2.414, 14.859], [1.259, 10.343, 12.351], [9.615, 3.622, 12.997], [10.262, 4.999, 16.932], [10.471, 5.856, 14.62]]}, "structure_after_r2SCAN": {"cell_angstrom": [10.5, 10.5, 30.0], "elements": "O Si Si O Si Si O O O O O O O O Si Si O Si O O Si O Si O O O O O O O O O Si Si Si Si O Si O O O O O O O O O Si Si Si O O Si O Si Si Si O O Si O Si O O O O O O O O Si O O O O Hf O Hf Hf O O Hf O O Hf O O O O O O O O O Hf O O O O Hf Hf O Hf Hf Hf O O Hf O Hf O O Hf Hf Hf O Hf O Hf Hf O Hf O O O O O O O O O O O O Hf O O Hf O O Hf Hf O O O Ac O O O Ac O O O Ce Ac Ac O Ac O O O Ac O Ce O", "tags": "001111010100100111101010100001111000001110011111100001000101111000001001212112212111211222221112121212211222212222211212111111122121111222211212111111111111111111111", "positions_angstrom": [[3.792, 8.636, 7.816], [7.759, 6.128, 6.083], [9.728, 1.234, 9.62], [6.035, 7.845, 14.346], [10.382, 8.868, 9.124], [3.9, 8.838, 11.067], [2.529, 9.743, 5.887], [4.05, 4.928, 9.951], [0.84, 8.974, 7.69], [9.679, 7.338, 9.166], [9.82, 1.981, 8.219], [0.315, 0.647, 6.199], [2.788, 7.728, 11.142], [5.934, 2.507, 5.793], [5.158, 8.145, 8.557], [7.027, 0.704, 11.961], [9.282, 8.232, 15.279], [3.191, 1.084, 9.268], [5.891, 4.059, 14.108], [5.305, 6.587, 8.175], [0.274, 7.619, 14.935], [7.894, 6.068, 7.694], [5.75, 3.351, 12.674], [7.062, 10.428, 5.747], [6.406, 3.224, 9.595], [6.581, 5.103, 5.635], [7.075, 1.338, 7.945], [5.059, 8.904, 5.51], [7.426, 7.683, 5.674], [5.161, 8.448, 10.129], [4.264, 9.19, 12.626], [6.424, 0.793, 10.458], [7.774, 3.629, 10.362], [0.003, 4.905, 6.222], [1.467, 10.311, 6.972], [2.9, 5.617, 6.016], [6.392, 8.9, 7.815], [5.436, 4.038, 6.1], [4.298, 3.497, 12.053], [3.577, 7.243, 14.529], [0.461, 1.19, 10.608], [0.161, 3.307, 6.069], [8.515, 2.015, 5.896], [7.066, 3.954, 11.843], [0.538, 8.848, 10.588], [0.136, 1.366, 13.827], [2.927, 2.442, 10.113], [9.395, 2.28, 13.327], [6.092, 1.686, 9.142], [7.073, 1.446, 6.326], [10.377, 5.223, 7.821], [4.625, 1.343, 8.524], [3.629, 8.592, 6.18], [8.63, 4.954, 9.921], [6.535, 8.962, 6.176], [9.963, 1.967, 6.599], [4.356, 5.309, 8.44], [1.062, 7.546, 16.358], [9.2, 5.596, 5.501], [3.217, 3.867, 10.871], [3.311, 10.323, 10.381], [4.494, 8.532, 14.189], [9.356, 10.164, 9.162], [1.372, 5.433, 5.548], [4.016, 4.548, 5.429], [2.956, 5.472, 7.642], [5.168, 4.098, 7.715], [2.117, 0.875, 8.045], [1.93, 4.542, 11.473], [3.246, 7.139, 5.608], [9.157, 5.873, 8.674], [7.073, 9.654, 12.312], [4.407, 7.515, 24.078], [0.905, 4.016, 20.399], [0.91, 10.33, 24.033], [6.236, 10.325, 19.99], [4.387, 9.201, 20.439], [0.909, 3.71, 22.543], [4.41, 8.961, 22.556], [7.62, 10.162, 15.105], [6.161, 5.125, 22.061], [2.631, 5.433, 19.949], [4.449, 3.045, 16.634], [2.548, 1.544, 18.43], [4.408, 3.709, 22.545], [2.741, 6.699, 18.23], [0.917, 1.203, 20.274], [6.161, 10.375, 22.071], [0.908, 5.075, 24.018], [7.907, 10.329, 24.032], [7.911, 5.076, 24.018], [2.659, 5.124, 22.062], [7.47, 1.682, 17.12], [4.508, 6.507, 20.101], [2.663, 0.097, 19.902], [7.906, 2.271, 24.074], [0.913, 6.565, 20.074], [7.906, 7.516, 24.076], [2.545, 4.132, 18.383], [6.158, 6.371, 23.648], [7.732, 8.609, 13.83], [4.407, 2.269, 24.076], [0.909, 8.963, 22.558], [0.907, 2.678, 18.825], [7.955, 2.689, 18.724], [2.66, 2.595, 22.261], [9.659, 7.848, 22.266], [7.909, 8.962, 22.557], [9.658, 10.375, 22.076], [6.149, 5.223, 19.982], [6.158, 7.848, 22.265], [2.658, 10.376, 22.074], [9.658, 6.37, 23.648], [9.657, 1.128, 23.657], [2.658, 6.371, 23.648], [7.934, 4.019, 20.477], [9.574, 5.476, 19.952], [0.909, 2.272, 24.072], [9.692, -0.052, 19.91], [6.158, 1.124, 23.655], [4.288, 3.969, 20.375], [0.985, 7.942, 18.456], [5.447, 6.672, 17.506], [7.997, 9.22, 20.414], [9.748, 1.486, 18.482], [7.738, 6.394, 19.595], [0.578, 3.064, 16.686], [9.658, 2.596, 22.262], [4.413, 10.327, 24.03], [9.883, 9.321, 18.168], [4.41, 5.075, 24.018], [6.161, 3.749, 18.605], [2.702, 9.236, 18.41], [0.917, 9.206, 20.314], [4.351, 7.976, 18.695], [9.66, 5.124, 22.06], [6.157, 2.596, 22.262], [7.907, 3.71, 22.543], [2.659, 7.85, 22.266], [7.732, 1.198, 19.986], [4.19, 2.822, 18.564], [2.659, 1.126, 23.656], [5.991, 9.212, 18.335], [0.909, 7.516, 24.077], [8.489, 1.225, 12.439], [9.566, 0.712, 16.117], [8.655, 2.307, 10.279], [4.707, 1.142, 19.61], [8.378, 5.442, 16.012], [4.021, 5.465, 16.05], [9.929, 6.526, 18.135], [4.409, 9.838, 15.124], [0.798, 8.445, 13.649], [8.174, 4.979, 13.869], [7.793, 7.702, 17.45], [0.797, 6.569, 11.791], [6.0, 1.707, 12.832], [5.793, 1.318, 15.434], [8.46, 6.841, 12.971], [9.573, 4.032, 18.513], [8.511, 2.675, 14.66], [1.416, 10.422, 12.27], [9.625, 3.764, 12.7], [10.405, 4.995, 16.529], [10.7, 6.007, 14.47]]}, "run_times": ["melt and quench of 2 cells with the learned potential PET-MAD, 64 runs (165 atoms): 2,107 to 7,137 s each on 4 vCPUs (AMD EPYC, Intel Xeon).", "r²SCAN relaxation, 128 runs (165 atoms): 450 to 18,720 s each on 16 vCPUs (AMD EPYC, Intel Xeon).", "HSE06 single point, 4 runs (165 atoms): 809 to 3,202 s each on 16 vCPUs (AMD EPYC, Intel Xeon)."]}